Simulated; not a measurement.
{"formula": "C15H10Cl3HgN3O", "space_group": "P-1", "property": "orbital make-up of the electronic states", "method": {"name": "r²SCAN+rVV10, with Löwdin's projections of the states", "program": "our DFT code", "known_error": "In our tests on 61 crystals, our DFT code and VASP agreed within 0.05 eV on a centre and 1 point on a share nine times in ten, but another choice of orbitals often changes a share by 10 to 60% of itself, and typically moves a centre by 0.1 eV, or by 0.3 for an early metal's d and 0.7 for a metal's p."}, "notes": ["Our DFT code projects the states on free atoms' orbitals, made orthogonal by Löwdin's method, and our own script averages over energy, so counts and shares are approximate.", "A shell's centre is the mean energy of the middle 80% of its filled states, over all its element's atoms, and its marks are the means around their 10% and 90% points. Its count includes its share of the bonds, so a formally empty shell has one too.", "What a shell has below the lowest energy that is counted, as in the 2s bands of N, O and F, is left out, so its count can be short.", "Energies are from the valence-band top, and states are counted down to −12 eV, or −17 for Hg 5d. A shell may have gaps between its marks, so its centre is a mean and needn't be a level. Weight in a distant band can pull a mark far out, and the centre too.", "The shares of the highest filled and the lowest empty state are means over any states that are degenerate with them. Those within 0.3 eV can differ, since a flatter band nearby can outweigh that state.", "The rest of the states lies in shells that aren't named, such as most elements' outer s, or in no orbital, as between the atoms. Most metals' empty p shells aren't projected on, so their neighbours' counts and shares take in part of that weight.", "These states are calculated without spin–orbit coupling, which would split Hg 5d.", "The remaining notes are on the crystal's structure and ground state.", "In a crystal of molecules, the gap in r²SCAN+rVV10 was typically 35 to 45% narrower than by G₀W₀ in our tests."], "structure": {"cell": {"a": 7.362, "b": 9.559, "c": 11.316, "alpha": 77.62, "beta": 82.13, "gamma": 75.89}, "sites": [["Hg", "2i", 0.0571, 0.4338, 0.1803], ["C", "2i", 0.0197, 0.0995, 0.7136], ["C", "2i", 0.0362, 0.7775, 0.2314], ["C", "2i", 0.1103, 0.3551, 0.6078], ["C", "2i", 0.1637, 0.2325, 0.5534], ["C", "2i", 0.276, 0.2382, 0.4327], ["C", "2i", 0.3414, 0.0378, 0.9003], ["C", "2i", 0.3627, 0.8955, 0.8869], ["C", "2i", 0.3958, 0.805, 0.3821], ["C", "2i", 0.4145, 0.2839, 0.8289], ["C", "2i", 0.4181, 0.6626, 0.3673], ["C", "2i", 0.4284, 0.1387, 0.8146], ["C", "2i", 0.445, 0.0596, 0.3022], ["C", "2i", 0.4679, 0.9096, 0.2915], ["C", "2i", 0.4724, 0.8455, 0.7865], ["C", "2i", 0.4905, 0.3814, 0.7404], ["O", "2i", 0.3016, 0.3546, 0.3691], ["N", "2i", 0.0119, 0.3482, 0.7162], ["N", "2i", 0.1205, 0.1043, 0.6072], ["N", "2i", 0.3407, 0.1026, 0.4055], ["H", "2i", 0.0163, 1.0041, 0.2436], ["H", "2i", 0.1187, 0.7804, 0.1443], ["H", "2i", 0.1497, 0.4578, 0.5659], ["H", "2i", 0.2942, 0.8204, 0.9529], ["H", "2i", 0.2894, 0.0256, 0.4687], ["H", "2i", 0.3197, 0.8341, 0.4657], ["H", "2i", 0.3423, 0.3183, 0.9113], ["H", "2i", 0.3615, 0.5845, 0.4378], ["H", "2i", 0.479, 0.4925, 0.7527], ["H", "2i", 0.4873, 0.7332, 0.777], ["Cl", "2i", 0.1143, 0.7179, 0.6852], ["Cl", "2i", 0.1973, 0.0974, 0.0233], ["Cl", "2i", 0.2366, 0.5457, 0.0176]], "relaxed_in": "r²SCAN+rVV10", "starting_structure": "a measured one from the Crystallography Open Database"}, "values": {"filled_shells": {"Hg 5d": {"electrons_per_atom": 9.9, "centre_eV": -6.36, "lower_mark_eV": -7.2, "upper_mark_eV": -4.6}, "C 2p": {"electrons_per_atom": 2.6, "centre_eV": -5.3, "lower_mark_eV": -9.6, "upper_mark_eV": -1.4}, "O 2p": {"electrons_per_atom": 4.7, "centre_eV": -3.73, "lower_mark_eV": -7.2, "upper_mark_eV": -1.2}, "N 2p": {"electrons_per_atom": 3.4, "centre_eV": -5.16, "lower_mark_eV": -9.8, "upper_mark_eV": -1.5}, "H 1s": {"electrons_per_atom": 0.7, "centre_eV": -6.33, "lower_mark_eV": -9.9, "upper_mark_eV": -3.4}, "Cl 3p": {"electrons_per_atom": 5.4, "centre_eV": -2.8, "lower_mark_eV": -5.9, "upper_mark_eV": -1.7}}, "shares_within_0.3_eV_of_the_valence_band_top_percent": {"C 2p": 75, "N 2p": 10, "Cl 3p": 10, "O 2p": 5, "the rest": 1}, "shares_within_0.3_eV_of_the_conduction_band_bottom_percent": {"C 2p": 49, "N 2p": 38, "O 2p": 7, "Cl 3p": 1, "the rest": 5}, "shares_of_the_highest_filled_state_percent": {"C 2p": 76, "N 2p": 11, "Cl 3p": 8, "O 2p": 3, "the rest": 1}, "shares_of_the_lowest_empty_state_percent": {"C 2p": 46, "N 2p": 42, "O 2p": 7, "Cl 3p": 1, "the rest": 5}}, "ground_state": {"method": "r²SCAN+rVV10", "program": "our DFT code", "energy_above_hull_meV_per_atom": 275, "magnetic_order": "none"}, "notes_on_the_results": {"notes": ["The remaining notes are on the crystal's structure and ground state.", "Its volume ends 6% smaller than in the measured structure from which it began. The calculation leaves out thermal and zero-point expansion."]}, "run_times": {"this_property": ["Our DFT code, r²SCAN+rVV10 single point with density of states (66 atoms, 36 k-points, 240-point k-mesh for the density of states): 5.2 min on 16 vCPUs (Intel Xeon)."]}}